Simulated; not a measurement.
{"formula": "Ti2NiIr", "space_group": "Fmmm", "property": "Mössbauer parameters", "of": {"nucleus": "193Ir"}, "method": {"name": "r²SCAN", "program": "dft", "known_error": "These runs use's own PAW data, which differ from the ground state's."}, "notes": ["Spin–orbit coupling is left out, which can move the gradients at and beside Ir. In our tests it moved some heavy elements' by next to nothing, and Bi's in Bi₂Se₃ by over half."], "caution": "The crystal's structure or ground state is in some doubt; see the notes after the results.", "values": {"sites": {"Ir": {"isomer_shift_mm_per_s": 2.14, "quadrupole_splitting_mm_per_s": 0.6, "Vzz_1e21_V_per_m2": 3.75, "asymmetry": 0.45, "Vzz_axis": "along a"}}}, "structure": {"cell": {"a": 5.924, "b": 8.74, "c": 8.842}, "sites": [["Ti", "8f", 0.25, 0.25, 0.25], ["Ti", "8g", 0.2368, 0, 0], ["Ni", "8i", 0, 0, 0.2842], ["Ir", "8h", 0, 0.253, 0]], "relaxed_in": "r²SCAN", "starting_structure": "a calculated one from the Alexandria database"}, "ground_state": {"method": "r²SCAN", "program": "dft", "energy_above_hull_meV_per_atom": 48, "magnetic_order": "none"}, "notes_on_the_results": {"notes": ["The parameters are for atoms at rest. Velocities are for the γ ray of 73 keV. The splitting has the sign of eQVzz, for the ground level's tabulated quadrupole moment Q of +751 mb (Stone, IAEA, INDC(NDS)-0833, 2021).", "By Löwdin's projections in the DFT code, Ir's d orbitals hold 7.98 electrons, and dxy + dx²−y² − (dxz + dyz)/2 − dz² is +0.05, with z along the axis of Vzz. These counts move charge from anions to cations, so they compare only between sites with like neighbours, and to about 0.03 electron. A positive imbalance makes Vzz more positive, but uneven p orbitals, which aren't counted, often outweigh it.", "The isomer shift is against Ir metal, from the density at the nucleus by a straight line that is fitted to the measured shifts of 7 sites. So few sites make the known error itself unsure, and five of them are complex ions, which we calculated in salts of our own choice.", "The remaining notes are on the crystal's structure and ground state.", "Another structure of this formula, one from the Materials Project in space group Fm-3m, lies 10 meV per atom below the crystal."]}, "run_times": {"this_property": ["r²SCAN single point with electric field gradients (8 atoms, 16×16×16 k-mesh): 2.1 min on 4 vCPUs (Intel Xeon).", "r²SCAN single point with electric field gradients on a coarser k-mesh as a check (8 atoms, 12×12×12 k-mesh): 88 s on 4 vCPUs (Intel Xeon).", "r²SCAN single point (8 atoms, 768 k-points): 61 s on 4 vCPUs (Intel Xeon).", "Together these used 18 vCPU-minutes."]}}